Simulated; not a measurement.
{"title": "On GaN(0001), with three F for every four top Ga atoms, one Ga atom takes 1 hfac in exchange for the surface's halide", "sort": "ligand exchange", "process": "A model of a step in thermal atomic layer etching. Materials and reagents are varied systematically, so this pair needn't be a known or workable etch.", "surface": "GaN(0001), with three F for every four top Ga atoms. The reacting atom is one of the top Ga atoms, chosen for its bonds to F. It starts with 3 N and 3 F as neighbours, of which no F is terminal.", "notation": "Each energy is that of its equation's right side less the left, so it's negative where energy is released. What isn't in square brackets is a gas. hfac is hexafluoroacetylacetonate.", "series": [{"series": "On fluorides and fluorinated surfaces, a metal atom takes 1 hfac in exchange for the surface's halide", "what_changes": "the surface", "here": "GaN(0001), with three F for every four top Ga atoms"}, {"series": "On GaN(0001), with three F for every four top Ga atoms, one Ga atom takes 1 of an anionic ligand in exchange for the surface's halide", "what_changes": "the ligand", "here": "hfac"}, {"series": "On GaN(0001), with three F for every four top Ga atoms, one Ga atom takes one hfac after another", "what_changes": "their number", "here": 1}], "method": {"slab": "The slab was cut from the bulk crystal, with 4 bilayers, and H on three in four of the back's N atoms, which fills its bands. The lowest 2 bilayers and those H are held. A search with a learned potential then led to a lower form of its top, which DFT confirmed and relaxed. For this record DFT relaxed all but the 76 held atoms of the slab's 152 (Ga₆₄N₆₄H₁₂F₁₂), in a periodic cell of 12.71 by 12.71 Å at 120° (1.40 nm²) that is 30 Å high.", "dft": "Plane-wave PAW DFT in our DFT code, with a cutoff of 570 eV (around which the plane waves fade out), the Γ point alone, Gaussian smearing of 0.02 eV and a dipole correction. Each gas is one molecule in a box, at the same cutoff. Structures were converged on r²SCAN+rVV10's own forces, to 0.03 eV/Å unless a doubt says otherwise, by our optimiser, in which a learned potential only chooses the next point. Each energy is then a single point with a search for lower electronic states, magnetic ones included. The values in HSE06-D3(BJ), rev-vdW-DF2, RPBE and ωB97M-V are such single points on r²SCAN+rVV10's structures, and not those methods' own minima or saddles. RPBE has no dispersion term, so can put a state that dispersion binds, as it does a large adsorbed molecule, far too high.", "search": "Each changed surface was searched with the potential PET-MAD-S 1.6, learned from r²SCAN without spin, with D3(BJ) added, in 192 relaxations from random starts, short hot dynamics, ligands placed anew and hops of anions. Only forms in which every ligand is whole and bonded to the reacting atom, and no other metal atom has moved by over 1.6 Å, were counted. Molecules' shapes and spins were searched with the learned potential OrbMol-v2. DFT relaxed the lowest one or few of each, and its own lowest is given. A lower form may exist."}, "known_errors": ["This sort missed our check against the temperatures at which chlorosilanes and TiCl₄ begin to etch fluoride powders, which tests only an order. Over 17 cases, the energy of an atom's whole removal from one flat face in r²SCAN+rVV10 put 28 of 38 like pairs (74%) in the measured order, where the mark was 75% and chance gives 50%. Those cases rest on seven slabs, and no other ligand or sort of surface was tested.", "A search with twice the effort and another seed led DFT to a form of one of the changed surfaces over 0.1 eV lower in 11 of 46 repeated cases (by up to 1.33 eV). Those repeats were made without any deeper search. On halides, slabs with 1.5 to 2.1 times the atoms changed 12 cases' energies by 0.076 eV on average (2.1% of their mean size), and by at most 0.22. VASP, on the same structures and where it found the same total moments, changed 26 cases' energies by 0.035 eV on average (1.3% of their mean size), and by at most 0.18. A finer k-mesh changed 24 cases' energies by 0.007 eV on average (0.2% of their mean size), and by at most 0.08.", "With two or more ligands on the atom, one search alone can miss a far lower form. ", "Molecules and crystals passed our check of the changes between like cases, against measured or tabulated enthalpies, which include the vibrations that these energies lack. r²SCAN+rVV10's mean errors, with their shares of the enthalpies' mean size, were 0.17 eV (5%) for 19 sublimations of halides, 0.10 eV (9%) for 13 gaseous dimers and adducts, 0.31 eV (33%) for 9 gas reactions that each exchange two to four F for Cl (half of it from InF₃ alone) and 0.33 eV (35%) for 4 reactions that form gaseous acetylacetonates. In the first two groups its values mostly lie above the enthalpies. On r²SCAN+rVV10's structures the four shares were 4, 8, 50 and 52% in HSE06-D3(BJ); 11, 10, 39 and 46% in rev-vdW-DF2; 43, 42, 41 and 53% in RPBE; 4, 5, 35 and 24% in ωB97M-V.", "Energies are electronic ones, extrapolated to no smearing, with no zero-point, thermal or entropy terms and no spin–orbit coupling. They hold for this slab and coverage, and the slab's size wasn't varied for this case.", "These are differences between minima. No barrier was calculated, nor any decomposition of the ligands, and each gas is the one written molecule, though some would condense or form larger ones."], "doubts": ["The slab is undoped, so the field of the crystal's spontaneous polarisation isn't screened by carriers."], "values": [{"quantity": "energy to take up the last ligand from its acid", "definition": "[the starting surface] + Hhfac → [the surface with 1 hfac on its Ga atom and 1 F fewer] + HF", "eV": {"r²SCAN+rVV10": -1.41, "HSE06-D3(BJ)": -1.31, "rev-vdW-DF2": -1.07, "RPBE": 0.07, "ωB97M-V": -1.5}, "agreement": "The 4 methods with dispersion agree on the sign, and span 0.43 eV, or 30% of r²SCAN+rVV10's value. RPBE, without dispersion, has the opposite sign to r²SCAN+rVV10."}], "notes": ["With 1 hfac, 8 of the surface's own F have gone to new sites, and that state's energy includes this, on which the methods can differ much."], "states": {"about": "All of these are r²SCAN+rVV10's, unless a key names another method. An atom's number is its place in the cell, and a bonded neighbour is any atom within about 1.3 times the sum of the covalent radii. A slab's gap and edges are those of the whole thin slab at its k-points, surface states and underside included, so they aren't the material's own. The dipole is the whole cell's, and is positive where its positive end is on top. Numbers differ from state to state. Positions are those of the reacting atom, its ligands and their bonded neighbours, or of the atoms around a vacancy, with the vacuum along +z.", "each": [{"state": "the starting surface", "formula": "Ga₆₄N₆₄H₁₂F₁₂", "bonded_neighbours_Å": {"Ga127": "N107 1.98, N111 1.98, N100 1.99, F144 2.08, F147 2.12, F151 2.23"}, "bonds_that_tie_it_to_the_surface_Å": {"Ga127": [1.98, 1.98, 1.99, 2.08, 2.12, 2.23]}, "bader_charges_e": {"Ga127": 1.9}, "gap_eV": {"r²SCAN+rVV10": 2.46, "HSE06-D3(BJ)": 3.31}, "band_edges_from_the_vacuum_eV": {"r²SCAN+rVV10": {"highest_filled": -8.17, "lowest_empty": -5.71}, "HSE06-D3(BJ)": {"highest_filled": -8.77, "lowest_empty": -5.46}}, "dipole_e_Å": -3.0, "positions_Å": "N100 4.76 9.99 14.63; N107 3.06 7.34 14.71; N111 1.66 10.11 14.63; Ga127 3.17 9.15 15.49; F144 3.44 10.85 16.66; F147 4.53 8.06 16.69; F151 1.40 8.51 16.68"}, {"state": "the surface with 1 hfac on its Ga atom and 1 F fewer", "formula": "Ga₆₄C₅H₁₃N₆₄O₂F₁₇", "other_starts_relaxed_by_dft_lie_higher_by_eV": [0.0, 0.12, 0.12], "bonded_neighbours_Å": {"Ga127": "N100 1.91, N111 1.93, N107 1.94, O152 1.92"}, "bonds_that_tie_it_to_the_surface_Å": {"Ga127": [1.91, 1.93, 1.94]}, "ligands'_bonds_to_metal_atoms_Å": ["hfac: O152–Ga127 1.92, O164–Ga121 1.95"], "rise_from_its_starting_place_Å": -0.15, "bader_charges_e": {"Ga127": 1.77, "O152": -1.25, "O164": -1.25, "sum over the ligands": -0.71}, "gap_eV": {"r²SCAN+rVV10": 2.52, "HSE06-D3(BJ)": 3.35}, "band_edges_from_the_vacuum_eV": {"r²SCAN+rVV10": {"highest_filled": -7.55, "lowest_empty": -5.04}, "HSE06-D3(BJ)": {"highest_filled": -8.17, "lowest_empty": -4.81}}, "dipole_e_Å": -2.51, "positions_Å": "N100 4.73 10.15 14.75; N107 3.24 7.32 14.78; N111 1.57 10.05 14.73; Ga121 1.56 11.91 15.37; Ga127 3.19 9.18 15.34; O152 3.78 8.85 17.14; C153 3.31 8.88 18.32; C154 3.93 7.83 19.25; F155 4.42 6.80 18.56; F156 4.95 8.40 19.92; F157 3.05 7.37 20.14; C158 2.38 9.75 18.85; C159 1.85 10.82 18.14; C160 0.70 11.63 18.77; F161 1.19 12.69 19.41; F162 -0.03 10.91 19.61; F163 -0.12 12.09 17.79; O164 2.30 11.25 17.04; H165 1.99 9.55 19.84"}, {"state": "Hhfac", "formula": "C₅H₂O₂F₆", "bonded_neighbours_Å": {"H1": "O14 1.01"}, "bader_charges_e": {"H1": 0.65, "O14": -1.16}}, {"state": "HF", "formula": "HF", "bonded_neighbours_Å": {"H1": "F2 0.92"}, "bader_charges_e": {"H1": 0.72, "F2": -0.72}}]}, "run_times": ["r²SCAN+rVV10 relaxation in our DFT code, with the learned potential PET-MAD choosing the steps, 5 runs (152 to 165 atoms): 86 to 204 s each on 16 vCPUs (AMD EPYC, Intel Xeon).", "r²SCAN+rVV10 single point in our DFT code, with a search for lower electronic states, 5 runs (152 to 165 atoms): 97 to 200 s each on 16 vCPUs (AMD EPYC, Intel Xeon).", "search for low forms with the learned potential PET-MAD and D3(BJ), 2 runs (152 to 165 atoms): 3,338 to 3,848 s each on 16 vCPUs (AMD EPYC, Intel Xeon).", "rev-vdW-DF2 single point in our DFT code, with a search for lower electronic states, 2 runs (152 to 165 atoms): 170 to 261 s each on 16 vCPUs (Intel Xeon).", "RPBE single point in our DFT code, with a search for lower electronic states, 2 runs (152 to 165 atoms): 160 to 164 s each on 16 vCPUs (Intel Xeon).", "HSE06-D3(BJ) single point in our DFT code, with a search for lower electronic states (152 atoms): 371 s on 16 vCPUs (AMD EPYC).", "ωB97M-V single point in our DFT code, with a search for lower electronic states (152 atoms): 1,435 s on 16 vCPUs (Intel Xeon).", "HSE06-D3(BJ) single point in our DFT code, with a search for lower electronic states (165 atoms): 23 s on one H100.", "ωB97M-V single point in our DFT code, with a search for lower electronic states (165 atoms): 43 s on one H100.", "search for a molecule's low forms with the learned potential OrbMol-v2, 2 runs (2 to 15 atoms): 16 to 82 s each on 8 vCPUs (AMD EPYC).", "r²SCAN+rVV10 relaxation of a molecule in our DFT code, with the learned potential OrbMol-v2 choosing the steps, 2 runs (2 to 15 atoms): 12 to 27 s each on 16 vCPUs (AMD EPYC).", "r²SCAN+rVV10 single point of a molecule in our DFT code, with a search for lower electronic states (15 atoms): 29 s on 16 vCPUs (AMD EPYC).", "rev-vdW-DF2 single point of a molecule in our DFT code, with a search for lower electronic states (15 atoms): 20 s on 16 vCPUs (AMD EPYC).", "RPBE single point of a molecule in our DFT code, with a search for lower electronic states (15 atoms): 13 s on 16 vCPUs (AMD EPYC).", "HSE06-D3(BJ) single point of a molecule in our DFT code, with a search for lower electronic states (15 atoms): 19 s on one H200.", "ωB97M-V single point of a molecule in our DFT code, with a search for lower electronic states (15 atoms): 22 s on one H200.", "r²SCAN+rVV10 single point of a molecule in our DFT code, with a search for lower electronic states (2 atoms): 32 s on 8 vCPUs (AMD EPYC).", "rev-vdW-DF2 single point of a molecule in our DFT code, with a search for lower electronic states (2 atoms): 18 s on 8 vCPUs (AMD EPYC).", "RPBE single point of a molecule in our DFT code, with a search for lower electronic states (2 atoms): 9 s on 8 vCPUs (AMD EPYC).", "HSE06-D3(BJ) single point of a molecule in our DFT code, with a search for lower electronic states (2 atoms): 19 s on 8 vCPUs (AMD EPYC).", "ωB97M-V single point of a molecule in our DFT code, with a search for lower electronic states (2 atoms): 66 s on 8 vCPUs (AMD EPYC)."]}